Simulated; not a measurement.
{"formula": "CaW(PO4)2", "space_group": "C2/m", "property": "altermagnetism and spin splitting", "method": {"name": "r²SCAN+U (U = 3 eV on W)", "program": "dft", "known_error": "Its classing of a given order agreed with a second analysis for all 137 antiferromagnets in our tests, so it is as sure as the calculated order and structure."}, "notes": ["These values belong to the calculated collinear order, which may well not be the real one, and another order would have others.", "In the calculated order, spins are opposed in half of the W–W pairs at 4.80 Å and in all at 5.32 Å. The real crystal's pattern can be another.", "The values leave out spin–orbit coupling.", "The remaining notes are on the crystal's structure and ground state.", "The gap in r²SCAN+U may be too narrow, but a U on Mo or W can also open a gap in a crystal that is really a metal.", "The magnetic orders were compared without spin–orbit coupling, which is strong on W, and can change which is lowest.", "r²SCAN+U can choose the wrong magnetic order, or give one to a crystal that really has none."], "caution": "The crystal's structure or ground state is in some doubt; see the notes after the results.", "structure": {"cell": {"a": 7.986, "b": 5.323, "c": 7.121, "beta": 91.7}, "sites": [["Ca", "2a", 0, 0, 0], ["W", "2c", 0, 0, 0.5], ["P", "4i", 0.3624, 0, 0.731], ["O", "4i", 0.2431, 0, 0.5558], ["O", "4i", 0.2803, 0, 0.917], ["O", "8j", 0.0273, 0.2601, 0.2859]], "relaxed_in": "r²SCAN+U (U = 3 eV on W)", "starting_structure": "a guess, made by putting other elements into a known structure and scaling its cell"}, "values": {"is_altermagnet": false, "largest_spin_moment_within_a_sphere_μB": 0.92}, "ground_state": {"method": "r²SCAN+U", "program": "dft", "energy_above_hull_meV_per_atom": 5, "magnetic_order": "antiferromagnetic"}, "notes_on_the_results": {"notes": ["It isn't an altermagnet, since a translation takes one spin's atoms to the other's, which makes the two spins' bands the same at every k-point. None of the orders that were searched is one.", "The remaining notes are on the crystal's structure and ground state.", "The lowest calculated mixture of competing phases rests on the fitted energy of W, with which that metal's compounds are usually off by 0.1 eV for each of its atoms, and seldom by over 0.3. Alloys and other metal-rich compounds of W are left out in r²SCAN+U, and one of them might lower the mixture."]}}